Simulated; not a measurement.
{"formula": "BaRhAl11", "space_group": "C2/m", "property": "orbital make-up of the electronic states", "method": {"name": "r²SCAN, with Löwdin's projections of the states", "program": "our DFT code", "known_error": "In our tests on 61 crystals, our DFT code and VASP agreed within 0.05 eV on a centre and 1 point on a share nine times in ten, but another choice of orbitals often changes a share by 10 to 60% of itself, and typically moves a centre by 0.1 eV, or by 0.3 for an early metal's d and 0.7 for a metal's p."}, "notes": ["Our DFT code projects the states on free atoms' orbitals, made orthogonal by Löwdin's method, and our own script averages over energy, so counts and shares are approximate.", "A shell's centre is the mean energy of the middle 80% of its filled states, over all its element's atoms, and its marks are the means around their 10% and 90% points. Its count includes its share of the bonds, so a formally empty shell has one too.", "Energies are from the Fermi level, and states are counted down to −12 eV, or −17 for Ba 5p and Al 3p. A shell may have gaps between its marks, so its centre is a mean and needn't be a level. Weight in a distant band can pull a mark far out, and the centre too.", "Densities of states are of both spins, and are converged to about 5%, except beside narrow peaks and in dips. Those at the Fermi level are averaged over about 0.1 eV, so beside a steep edge they take in its tail.", "The rest of the states lies in shells that aren't named, such as most elements' outer s, or in no orbital, as between the atoms. Most metals' empty p shells aren't projected on, so their neighbours' counts and shares take in part of that weight.", "The empty d shell of Ba is projected on for the shares, and not for the counts.", "The d shell of Ba is wide enough to take in part of the neighbours' states, so its weight at the Fermi level can be too high.", "These states are calculated without spin–orbit coupling, which would split Ba 5p."], "values": {"filled_shells": {"Ba 5p": {"electrons_per_atom": 5.9, "centre_eV": -13.39, "lower_mark_eV": -13.5, "upper_mark_eV": -10.7}, "Rh 4d": {"electrons_per_atom": 8.5, "centre_eV": -3.34, "lower_mark_eV": -5.2, "upper_mark_eV": -1.5}, "Al 3p": {"electrons_per_atom": 2.2, "centre_eV": -4.08, "lower_mark_eV": -8.6, "upper_mark_eV": -0.9}}, "states_at_the_fermi_level_per_eV_per_atom": 0.35, "mean_states_per_eV_per_atom_in_ranges_from_the_fermi_level": {"−1.5 to 0 eV": 0.36, "−0.3 to 0 eV": 0.37, "0 to 0.3 eV": 0.34, "0 to 1.5 eV": 0.4}, "shares_at_the_fermi_level_percent": {"Al 3p": 55, "Rh 4d": 8, "Ba 5d": 8, "the rest": 29}, "states_at_the_fermi_level_per_eV_per_atom_of_its_element": {"Ba 5d": 0.36, "Rh 4d": 0.36, "Al 3p": 0.23}}, "structure": {"cell": {"a": 5.2, "b": 12.895, "c": 7.364, "beta": 109.74}, "sites": [["Ba", "2a", 0, 0, 0], ["Rh", "2d", 0, 0.5, 0.5], ["Al", "2c", 0, 0, 0.5], ["Al", "4e", 0.25, 0.25, 0], ["Al", "8j", 0.1161, 0.3853, 0.2447], ["Al", "8j", 0.1817, 0.1755, 0.3609]], "relaxed_in": "r²SCAN", "starting_structure": "a calculated one from the Alexandria database"}, "ground_state": {"method": "r²SCAN", "program": "our DFT code", "energy_above_hull_meV_per_atom": 77, "magnetic_order": "none"}, "notes_on_the_results": {"notes": ["Within 1.5 eV of the Fermi level the density of states, per eV and atom and averaged over about 0.1 eV, is highest (0.48) at +1.45 eV. Within 1.5 eV of the Fermi level it is lowest (0.32) at −0.90 eV."]}, "run_times": {"this_property": ["Our DFT code, r²SCAN single point with density of states, 2 runs (13 atoms, 320 k-points, 1,960-point k-mesh for the density of states): 33 to 35 s each on 16 vCPUs (AMD EPYC).", "Of these, the runs added for the analysis of the shells (methods run: r²SCAN) used 9.3 vCPU-minutes.", "Of these, the runs added for the analysis of the Fermi level (methods run: r²SCAN) used 8.8 vCPU-minutes.", "A calculation may also rest on runs that weren't added for it."]}}